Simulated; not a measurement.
{"formula": "Ba2Ag2Br", "space_group": "R-3m", "property": "plasma frequency and Fermi velocity", "method": {"name": "r²SCAN+rVV10", "program": "The DFT code and BoltzTraP2 26.3.1", "known_error": "In our tests on 28 metals, its plasma frequencies missed the measured ones by 13% in the median and were mostly too high, most of all in the magnets Fe and FeSn, at 1.7 and 2.6 times the measured."}, "notes": ["BoltzTraP2 interpolated the bands from 144 irreducible k-points. The sums over the Fermi surface are at 300 K, without spin–orbit coupling. The plasma frequency is Drude's, unscreened. All electrons are taken to have one mean free path λ, which isn't calculated. Correlations that make electrons heavier are left out."], "values": {"plasma_frequency_eV": 3.21, "rms_fermi_velocity_1e5_m_per_s": 4.36, "resistivity_times_mean_free_path_1e-16_ohm_m2": 22.7, "lowest_plasma_frequency_eV": 2.14, "highest_plasma_frequency_eV": 3.63, "resistivity_times_mean_free_path_along_best_axis_1e-16_ohm_m2": 18.6, "resistivity_times_mean_free_path_along_worst_axis_1e-16_ohm_m2": 40.4}, "structure": {"cell": {"a": 4.722, "c": 26.158}, "sites": [["Ba", "6c", 0, 0, 0.4172], ["Ag", "6c", 0, 0, 0.1687], ["Br", "3a", 0, 0, 0]], "relaxed_in": "r²SCAN+rVV10", "starting_structure": "a calculated one from the Alexandria database"}, "ground_state": {"method": "r²SCAN+rVV10", "program": "dft", "energy_above_hull_meV_per_atom": 12, "magnetic_order": "none"}, "notes_on_the_results": {"notes": ["The plasma frequency is 3.63 eV in the ab plane and 2.14 along c, with a root mean square of 3.21. On their own k-mesh, these sums have 0.70 states per eV and atom at the Fermi level.", "The resistivity times λ is 18.6 × 10⁻¹⁶ Ω m² in the ab plane and 40.4 along c, with a harmonic mean of 22.7."]}, "run_times": {"this_property": ["r²SCAN+rVV10 single point with band energies (5 atoms, 338 k-points, bands at 58 k-points): 31 s on 4 vCPUs (Intel Xeon).", "r²SCAN+rVV10 single point with band energies, 2 runs (5 atoms, 338 k-points): 5 s (bands at 144 k-points) and 37 s (bands at 320 k-points) on 16 vCPUs.", "BoltzTraP2, band interpolation and Boltzmann transport, 2 runs (5 atoms): 2 s (2 bands, 58 irreducible k-points) and 3 s (3 bands, 144 irreducible k-points) on 4 vCPUs (AMD EPYC).", "Together these used 14 vCPU-minutes."]}}